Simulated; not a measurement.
{"formula": "Sr3ScRhO6", "space_group": "R-3c", "property": "pair of antisites", "of": {"defect": "Rh and Sc on each other's sites", "charge": 0}, "method": {"name": "r²SCAN supercell, relaxed in a fixed cell", "program": "dft", "known_error": "It wasn't checked against measurement; in our tests larger cells changed it by up to 0.52 eV, and may change it by more where the two atoms aren't neighbours or leave their sites."}, "notes": ["Two nearby atoms of unlike elements, from among Rh, Sc and Sr, were exchanged in a supercell of 88 atoms that repeats every 11.0 Å, and all atoms were relaxed in the fixed cell.", "Only the neutral defect was calculated, though in a crystal with a gap a charged one may cost less.", "The remaining notes are on the crystal's structure and ground state.", "In our tests on compounds of Rh, Ir, Pd, Pt or Au with oxygen or a halogen, the gap in r²SCAN was typically 30 to 50% narrower than HSE06's, which may itself be too wide."], "structure": {"cell": {"a": 9.681, "c": 11.036}, "sites": [["Sr", "18e", 0.3695, 0, 0.25], ["Sc", "6a", 0, 0, 0.25], ["Rh", "6b", 0, 0, 0], ["O", "36f", 0.0206, 0.1733, 0.381]], "relaxed_in": "r²SCAN", "starting_structure": "a calculated one from the Materials Project"}, "values": {"energy_to_exchange_two_nearby_atoms_eV": 2.14}, "ground_state": {"method": "r²SCAN", "program": "dft", "energy_above_hull_meV_per_atom": 0, "magnetic_order": "none"}, "notes_on_the_results": {"notes": ["The cheapest pair is Rh–Sc (2.76 Å), whose exchange takes 2.14 eV.", "The mean distance to the atoms that were nearest to each site goes from 2.06 to 2.08 Å with Sc on Rh's site (6 O) and from 2.15 to 2.15 Å with Rh on Sc's site (6 O).", "The crystal's gap in r²SCAN is 2.76 eV, and the swap leaves 4.0 empty states in it, about 1.7 eV above the valence band.", "A learned potential (PET-OMat) gave DFT its first guesses, and found no other low minimum by pushing the atoms around this pair, leaving aside any in which it goes back. Also relaxed: Sc–Sr (3.58 Å), 0.98 eV higher. A further pair was relaxed only with that potential, which puts Rh–Sr (3.20 Å) higher, though it can misrank them."]}, "run_times": {"this_property": ["The learned potential PET-OMat, relaxations of a supercell with an antisite pair (88 atoms, 3 defect positions): 87 s on 16 vCPUs (AMD EPYC).", "r²SCAN relaxation in a fixed cell, 3 runs (88 atoms, 4 k-points): from 25 s (4 steps) to 29 s (6 steps) on 16 vCPUs (AMD EPYC), summing to 82 s.", "r²SCAN single point, 5 runs (88 atoms): from 31 s to 45 s (both of those: 4 k-points, spin-polarised) on 16 vCPUs (AMD EPYC), summing to 3.1 min.", "r²SCAN single point, 2 runs (22 atoms): 9 s (16 k-points) and 16 s (108 k-points) on 4 vCPUs (AMD EPYC).", "Together these used 96 vCPU-minutes.", "Its runs, timed or not, include those on the perfect crystal."]}}